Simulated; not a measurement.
{"formula": "KErSnCl6", "space_group": "P312", "property": "relaxed structure and formation energy", "method": {"name": "r²SCAN+rVV10", "program": "our DFT code"}, "notes": ["A learned potential took the relaxation's first steps, and DFT finished it. No distortion of lower symmetry was looked for, except any that an order of spins or orbitals brings, so the crystal may be unstable against one.", "The values with spin–orbit coupling rest on a further run, with no atom moved. All the others leave it out.", "The hull is built from a list of measured and predicted phases of these elements, in the same method. Most of those were relaxed by a learned potential and then loosely by DFT, which in a few left the potential's cell as it was.", "Our list of phases has no other structure of this formula, so none was compared.", "Er is calculated as trivalent, with its 4f electrons held in the core, so their moment and levels are left out. Its PAW file is pslibrary's, regenerated with an added f projector that was set by agreement with VASP.", "Holding 4f in the core leaves false steps in formation energy from one lanthanide to the next. The energy above the hull mostly cancels these steps. A frozen 4f shell overstates the lanthanides' contraction. In our r²SCAN tests against measured cells, insulators' volumes were typically 2% too large with Pr or Nd and 1 to 2% too small with Dy to Tm, against 0.5% too large with Y, La or Lu.", "The gap in r²SCAN+rVV10 is usually too narrow, but the 4f levels that are left out, above all Pr's and Tb's, can really lie inside a wide gap, and make the real one narrower still.", "With spin–orbit coupling a gap in r²SCAN+rVV10 is usually too narrow, so it needn't be nearer the real one than the gap without.", "Its values with spin–orbit coupling are our DFT code's without it, plus the changes that VASP finds in r²SCAN, since our DFT code can't add it with our PAW files that hold 4f electrons in the core."], "structure": {"cell": {"a": 7.134, "c": 6.335}, "sites": [["K", "1a", 0, 0, 0], ["Er", "1d", "1/3", "2/3", 0.5], ["Sn", "1f", "2/3", "1/3", 0.5], ["Cl", "6l", 0.0232, 0.3762, 0.2648]], "relaxed_in": "r²SCAN+rVV10", "before_relaxation": {"source": "a calculated one from the Alexandria database", "space_group": "P312", "cell": {"a": 7.212, "c": 6.775}, "sites": [["K", "1a", 0, 0, 0], ["Er", "1d", "1/3", "2/3", 0.5], ["Sn", "1f", "2/3", "1/3", 0.5], ["Cl", "6l", 0.0239, 0.3775, 0.2777]]}}, "values": {"formation_energy_eV_per_atom": -2.112, "energy_above_hull_meV_per_atom": 38, "band_gap_eV": 4.12, "gap_is_direct": false, "least_direct_gap_eV": 4.19, "density_g_per_cm3": 3.2, "volume_Å3_per_atom": 31.03, "magnetic_order_without_4f_moments": "none", "formation_energy_with_spin_orbit_eV_per_atom": -2.106, "band_gap_with_spin_orbit_eV": 4.02, "least_direct_gap_with_spin_orbit_eV": 4.02, "dimensions_of_bonding": 3, "is_polar": false, "nearest_neighbours_Å": {"Er–Cl": 2.61, "Sn–Cl": 2.83, "K–Cl": 3.1}, "neighbours": {"K": "6 Cl at 3.10 Å [KCl₆ octahedron, angles 83 to 93°]", "Er": "6 Cl at 2.61 Å [ErCl₆ octahedron, angles 86 to 93°]", "Sn": "6 Cl at 2.83 Å [SnCl₆ octahedron, angles 78 to 95°]", "Cl": "1 Er at 2.61 Å, 1 Sn at 2.83 Å and 1 K at 3.10 Å"}, "lowest_mixture_of_other_formulas": [{"formula": "KEr2Cl7", "space_group": "P2_1/c", "share_of_atoms": 0.37, "formation_energy_eV_per_atom": -2.654, "structure_is_from": "the Materials Project"}, {"formula": "SnCl2", "space_group": "Pnma", "share_of_atoms": 0.333, "formation_energy_eV_per_atom": -1.218, "structure_is_from": "the Materials Project"}, {"formula": "K2ErCl5", "space_group": "Pnma", "share_of_atoms": 0.296, "formation_energy_eV_per_atom": -2.569, "structure_is_by_analogy": true}], "energy_above_that_mixture_meV_per_atom": 38}, "notes_on_the_results": {"notes": ["Through its 6 Cl, Er shares edges with 3 Sn. Through its 6 Cl, Sn shares edges with 3 Er. That count leaves out K.", "The formation energy is relative to bcc K, hcp Er (taken without spin, though weak 5d moments would lower that metal by about 20 meV per atom in r²SCAN with 4f frozen), grey Sn and Cl₂ molecules.", "No moments survive from a start with parallel spins.", "The band gap is indirect, from a point near k = (0.67, −0.33, 0.23) to A. The least direct gap lies at A. Here k is in the reciprocal axes of the conventional cell.", "In VASP's r²SCAN, the gap with spin–orbit coupling is 4.07 eV, against 4.18 eV without it. Its band edges weren't searched for again with spin–orbit coupling, so its gap with that may be too wide."], "on_the_method": {"known_error": "On compounds with a large volume per atom in our tests, it missed measured formation enthalpies by 0.06 eV per atom and volumes by 1.7% on average. Its competing phases and elements may have used any of our builds. Put on one zero, their energies agreed within 0.13 meV per atom in nine of ten, but about one magnetic run in fifty ended in another state."}}, "run_times": {"relaxation_and_ground_state": ["The learned potential PET-OMat, first guess at the structure, which DFT may not use (9 atoms): 8 s on 4 vCPUs (Intel Xeon).", "Our DFT code, r²SCAN+rVV10 single point, 2 runs (9 atoms): 18 s (150 k-points) and 31 s (4×4×4 k-mesh, spin-polarised) on 4 vCPUs (Intel Xeon).", "Our DFT code, r²SCAN+rVV10 relaxation (9 atoms, 4×4×4 k-mesh, 6 steps): 38 s on 4 vCPUs (Intel Xeon).", "Our DFT code, r²SCAN+rVV10 single point with band energies, 2 runs (9 atoms, 4×4×4 k-mesh): 20 s (bands at 16 k-points) and 26 s (bands at 49 k-points) on 4 vCPUs (Intel Xeon)."]}}